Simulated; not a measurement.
{"subject": "A step of wet etching: the Si–N bond of Si(NHSiH₃)₂F–NHSiH₃, attacked in water by H₂SO₄, with 3 further water molecules", "context": "The cluster is a free molecule that stands for one site of silicon nitride, with no lattice to hold it. The etchant is met in hot sulfuric acid. Clusters and etchants are crossed systematically, so this needn't be a workable etch, and one step's rate isn't a film's etch rate.", "cluster_smiles": "F[Si:1](N[SiH3])(N[SiH3])[NH:2][SiH3]", "etchant_smiles": "[OH:3]S(O)(=O)=O", "numbered_atoms": "1 is the centre, 2 leaves it, and 3 or an atom like it attacks. Protons on N, O, S and halogens are free to move, so the names are of the starting forms.", "total_charge": 0, "method": {"search": "A learned potential (OrbMol-v2), with a correction for the solvent that we fitted to DFT, searched at random for the complexes, intermediates and saddles, with protons passing directly or by way of the other molecules. It kept only paths on which the named etchant breaks the named bond, though a water may bind the centre too, and which leave the cluster's other bonds whole. So an attack by another of the molecules, on another bond or on a capping group may be faster. Most of that search ran on a quicker network that we taught to copy the potential, which then refined the lowest. All structures are closed shells, so no path by way of radicals, or of the solid's own electrons and holes, was searched.", "structures_and_vibrations": "B3LYP-D4 in PySCF, in a C-PCM continuum of water with SMD's radii (but at least 2 Å for metals), then converged the lowest candidates, followed each saddle downhill to both its ends by relaxations in short steps, and gave the vibrations, by differences of its forces. Its basis is def2-SVP on H to F, and def2-TZVP on heavier atoms without the main groups' f functions, with diffuse functions on N, chalcogens and halogens. Every structure, vibration and energy here is from DFT or beyond. ", "energies": "Final energies are single points by PySCF, in the def2-TZVPD basis with density fitting, in SMD's continuum of water at 25 °C, with SMD18's radii for Br and I and at least 2 Å for each metal. Elements past Kr have def2's scalar-relativistic core potentials, and there is no other relativity, no spin–orbit coupling and no counterpoise correction. The second continuum is C-PCM, with 1.2 times the van der Waals radii (1.32 Å for H, and at least 2.4 Å for metals) and no surface tensions. The values in a vacuum are on the same structures. There most ions with two or more negative charges don't bind their last electrons, which only the basis holds in. CCSD(T) is a composite estimate of its basis limit in a vacuum, with ωB97M-V's solvation energy added: Hartree–Fock in quadruple zeta, MP2's correlation extrapolated from triple and quadruple zeta (both by PySCF), and Psi4's DLPNO-CCSD(T) less its local MP2 in triple zeta, with its normal cut-offs, but for a tight one on pairs and looser ones on triples. The bases are jun-cc-pV(n+d)Z for H, B to F and Al to Cl, cc-pwCVnZ for the d block, and aug-cc-pwCVnZ less its highest diffuse shell for the heavier p block, with core potentials from Cu on. The d block's outer cores and the heavier p block's d shells are correlated, and other cores are frozen. On 14 small reactions of ours, the local approximation was 0.014 eV (0.6% of their mean size) from canonical CCSD(T) on average, and at most 0.04 eV (3%), and bound every complex a little too weakly.", "charges_and_bond_orders": "Charges, Wiberg's bond orders (both in intrinsic atomic orbitals) and frontier levels are ωB97M-V's in SMD. Atoms are numbered by their lines in that point's own structure, and angles are in degrees.", "free_energies": "A free energy adds to each method's energy the zero-point and thermal terms of a rigid rotor and harmonic oscillator, with Grimme's free-rotor entropy for soft modes, at 1 mol/L. Each state is the lowest arrangement that was found for it, with no symmetry number or entropy of conformers, so values are for one bond. Changes of conformer and of hydrogen bonds, the moves of protons away from an intermediate's centre or within the reactants' and products' complexes, and a metal's uptake of water are all taken to be fast.", "barriers_and_rates": "The barrier is the largest rise in free energy along the path, from the separate reactants, their complex, or any intermediate that is reached before that rise's top. B3LYP-D4, with estimated thermal terms, judges which minima off the path are so reached. But where such a minimum seemed deep enough to raise the barrier, and its way in lay within about 30 kJ/mol of that top, ωB97M-V at 25 °C settles it for all methods. Every method's barrier is along the path that is lowest by ωB97M-V, which needn't be its own lowest. Rates are Eyring's, with no tunnelling or recrossing. The continuum is that of pure water at 25 °C at every temperature, which is a rough stand-in for a hot or concentrated bath, and its own entropy is counted in the energy. Bringing molecules together costs a gas's entropy here, so a barrier from the separate reactants probably grows too fast with temperature, by roughly 15 kJ/mol in 100 K, and these rates give no reliable activation energy."}, "known_errors": "These calculations missed their check against measurements, in every method. On 31 measured rates of molecules in water, ωB97M-V's barriers are 13 kJ/mol (17%) off on average, which is over a hundredfold in rate. It orders 49 of 53 clearly different pairs of molecules' rates rightly, but its differences are about as far off as the measured ones are large. Against 19 etch rates of Si, Ge and their compounds, each taken as one site's barrier, it's 27 kJ/mol (30%) off, and orders only 16 of 21 clear pairs rightly, so it doesn't predict selectivities. Its 22 activation energies are 30 kJ/mol (51%) too low on average. No molecule tested an oxidation, fluoride's attack on Si, or any bond of Si or Ge but Si–O, and nothing tested HfO₂, ZrO₂, a low-k film or any III–V compound but AlN. For Si–N bonds, ωB97M-V's barriers are 38 kJ/mol (40%) too low on average against six etch rates of silicon nitride, and they wrongly make it faster than silica in dilute HF. In our own tests, three new searches in place of the one, with an earlier and less thorough way of following them up, moved 102 barriers by 4 kJ/mol (6%) on average, 13 of them by over 10, and by at most 26. Converging and vibrating the structures again in a triple-zeta basis on every atom moved 21 smaller cases' barriers by 1.2 kJ/mol (1.4%) on average, and by at most 4. The forces leave out the grid's response. Adding it, on a finer grid, moved 34 structures' free energies by 0.3 kJ/mol on average (0.4% of a typical barrier), and by at most 3.", "separate_reactants": {"about": "The zero of every level is the cluster alone at 1 mol/L, and the etchant together with its waters at 1 mol/L, each in the continuum. That leaves out the coming together of HSO₄⁻ and H₃O⁺ from a dilute bath, whose free energy is +21 kJ/mol by ωB97M-V at 1 mol/L, from three waters round each.", "cluster": {"centre": "Si2", "centre's_charge": 1.86, "centre's_neighbours": [{"atoms": "Si2–N7", "group": "NH(Si), which leaves", "length_ang": 1.703, "bond_order": 0.79, "charge": -1.2, "hydrogen_bonds_accepted": 0}, {"atoms": "Si2–F1", "group": "F", "length_ang": 1.627, "bond_order": 0.61, "charge": -0.59, "hydrogen_bonds_accepted": 0, "angle_from_the_leaving_atom": 109}, {"atoms": "Si2–N3", "group": "NH(Si)", "length_ang": 1.703, "bond_order": 0.79, "charge": -1.2, "hydrogen_bonds_accepted": 0, "angle_from_the_leaving_atom": 111}, {"atoms": "Si2–N5", "group": "NH(Si)", "length_ang": 1.704, "bond_order": 0.79, "charge": -1.2, "hydrogen_bonds_accepted": 0, "angle_from_the_leaving_atom": 110}], "highest_filled_eV": -10.02, "lowest_empty_eV": 0.86}, "etchant_with_its_waters": {"molecules": "HSO₄⁻ + H₃O⁺ + 2 H₂O", "highest_filled_eV": -10.471, "imaginary_modes_counted_as_real_per_cm": ["7i"]}}, "mechanism": "associative: the centre takes a new group, and the bond breaks afterwards", "lowest_path_found": [{"point": "the reactants' complex", "molecules": "Si₄H₁₃N₃F⁺ + HSO₄⁻ + 3 H₂O", "free_energy_at_25_C_kJ_per_mol": {"ωB97M-V": 13.3, "PBE0-D3(BJ)": 7.9, "r²SCAN-D4": 12.6, "LC-ωPBE-D3(BJ)": 10.4, "ωB97M-V in C-PCM": 7.3}, "energy_without_thermal_terms_by_ωB97M-V_kJ_per_mol": -51.8, "centre": "Si2", "centre's_charge": 1.86, "centre's_neighbours": [{"atoms": "Si2–N7", "group": "NH₂(Si), which leaves", "length_ang": 1.81, "bond_order": 0.59, "charge": -0.98, "hydrogen_bonds_accepted": 0}, {"atoms": "Si2–F1", "group": "F", "length_ang": 1.614, "bond_order": 0.63, "charge": -0.57, "hydrogen_bonds_accepted": 0, "angle_from_the_leaving_atom": 101}, {"atoms": "Si2–N3", "group": "NH(Si)", "length_ang": 1.675, "bond_order": 0.89, "charge": -1.19, "hydrogen_bonds_accepted": 0, "angle_from_the_leaving_atom": 107}, {"atoms": "Si2–N5", "group": "NH(Si)", "length_ang": 1.684, "bond_order": 0.85, "charge": -1.19, "hydrogen_bonds_accepted": 0, "angle_from_the_leaving_atom": 112}]}, {"point": "saddle 1", "what": "Between the two ends of its descents, Si2–O12 forms, H29 moves from O14 to O16 and H34 moves from O9 to O14.", "unstable_mode_per_cm": "69i", "that_mode_mostly_changes": ["Si2–O12"], "free_energy_at_25_C_kJ_per_mol": {"ωB97M-V": 21.3, "PBE0-D3(BJ)": 26.3, "r²SCAN-D4": 26.0, "LC-ωPBE-D3(BJ)": 23.5, "ωB97M-V in C-PCM": 13.4}, "energy_without_thermal_terms_by_ωB97M-V_kJ_per_mol": -48.7, "centre": "Si2", "centre's_charge": 1.82, "centre's_neighbours": [{"atoms": "Si2–N7", "group": "NH₂(Si), which leaves", "length_ang": 1.826, "bond_order": 0.56, "charge": -0.96, "hydrogen_bonds_accepted": 0}, {"atoms": "Si2–F1", "group": "F", "length_ang": 1.649, "bond_order": 0.55, "charge": -0.59, "hydrogen_bonds_accepted": 0, "angle_from_the_leaving_atom": 96}, {"atoms": "Si2–N3", "group": "NH(Si)", "length_ang": 1.69, "bond_order": 0.85, "charge": -1.17, "hydrogen_bonds_accepted": 0, "angle_from_the_leaving_atom": 114}, {"atoms": "Si2–N5", "group": "NH(Si)", "length_ang": 1.695, "bond_order": 0.82, "charge": -1.18, "hydrogen_bonds_accepted": 0, "angle_from_the_leaving_atom": 112}, {"atoms": "Si2–O12", "group": "O(S)", "length_ang": 2.348, "bond_order": 0.19, "charge": -0.99, "hydrogen_bonds_accepted": 0, "angle_from_the_leaving_atom": 83}], "other_changing_bonds": [{"atoms": "O9–H34", "length_ang": 1.037, "bond_order": 0.64}, {"atoms": "O14–H34", "length_ang": 1.518, "bond_order": 0.2}]}, {"point": "intermediate 1", "what": "an adduct", "molecules": "Si₄H₁₃N₃SO₄F⁻ + H₃O⁺ + 2 H₂O", "free_energy_at_25_C_kJ_per_mol": {"ωB97M-V": 3.1, "PBE0-D3(BJ)": 4.9, "r²SCAN-D4": 5.1, "LC-ωPBE-D3(BJ)": 0.5, "ωB97M-V in C-PCM": 4.2}, "energy_without_thermal_terms_by_ωB97M-V_kJ_per_mol": -80.2, "note": "It's the same molecule as intermediate 2, but for its conformer and any protons away from the centre, with a like group named as the one that leaves. So no saddle need be crossed between them.", "centre": "Si2", "centre's_charge": 1.79, "centre's_neighbours": [{"atoms": "Si2–N7", "group": "NH₂(Si), which leaves", "length_ang": 1.872, "bond_order": 0.51, "charge": -0.94, "hydrogen_bonds_accepted": 0}, {"atoms": "Si2–F1", "group": "F", "length_ang": 1.711, "bond_order": 0.48, "charge": -0.64, "hydrogen_bonds_accepted": 0, "angle_from_the_leaving_atom": 88}, {"atoms": "Si2–N3", "group": "NH(Si)", "length_ang": 1.719, "bond_order": 0.79, "charge": -1.17, "hydrogen_bonds_accepted": 0, "angle_from_the_leaving_atom": 113}, {"atoms": "Si2–N5", "group": "NH(Si)", "length_ang": 1.714, "bond_order": 0.81, "charge": -1.17, "hydrogen_bonds_accepted": 0, "angle_from_the_leaving_atom": 116}, {"atoms": "Si2–O12", "group": "O(S)", "length_ang": 1.856, "bond_order": 0.44, "charge": -0.95, "hydrogen_bonds_accepted": 0, "angle_from_the_leaving_atom": 88}]}, {"point": "saddle 2", "what": "Between the two ends of its descents, Si2–N7 breaks.", "unstable_mode_per_cm": "38i", "that_mode_mostly_changes": ["Si2–N7"], "free_energy_at_25_C_kJ_per_mol": {"ωB97M-V": 17.7, "PBE0-D3(BJ)": 21.4, "r²SCAN-D4": 14.7, "LC-ωPBE-D3(BJ)": 21.9, "ωB97M-V in C-PCM": 15.1}, "energy_without_thermal_terms_by_ωB97M-V_kJ_per_mol": -48.2, "centre": "Si2", "centre's_charge": 1.87, "centre's_neighbours": [{"atoms": "Si2–N7", "group": "NH₂(Si), which leaves", "length_ang": 2.918, "bond_order": 0.08, "charge": -1.01, "hydrogen_bonds_accepted": 0}, {"atoms": "Si2–F1", "group": "F", "length_ang": 1.626, "bond_order": 0.6, "charge": -0.58, "hydrogen_bonds_accepted": 0, "angle_from_the_leaving_atom": 176}, {"atoms": "Si2–N3", "group": "NH(Si)", "length_ang": 1.719, "bond_order": 0.76, "charge": -1.17, "hydrogen_bonds_accepted": 1, "angle_from_the_leaving_atom": 77}, {"atoms": "Si2–N5", "group": "NH(Si)", "length_ang": 1.688, "bond_order": 0.83, "charge": -1.18, "hydrogen_bonds_accepted": 0, "angle_from_the_leaving_atom": 80}, {"atoms": "Si2–O13", "group": "O(S)", "length_ang": 1.657, "bond_order": 0.67, "charge": -0.94, "hydrogen_bonds_accepted": 0, "angle_from_the_leaving_atom": 73}]}, {"point": "the products' complex", "molecules": "Si₃H₁₀N₂SO₅F⁻ + SiH₆N⁺ + 2 H₂O", "free_energy_at_25_C_kJ_per_mol": {"ωB97M-V": -54.4, "PBE0-D3(BJ)": -46.5, "r²SCAN-D4": -51.0, "LC-ωPBE-D3(BJ)": -52.8, "ωB97M-V in C-PCM": -65.4}, "energy_without_thermal_terms_by_ωB97M-V_kJ_per_mol": -130.5, "centre": "Si2", "centre's_charge": 1.84, "centre's_neighbours": [{"atoms": "Si2–N7", "group": "NH₃(Si), which leaves", "length_ang": 5.224, "bond_order": 0, "charge": -0.8, "hydrogen_bonds_accepted": 0}, {"atoms": "Si2–F1", "group": "F", "length_ang": 1.639, "bond_order": 0.58, "charge": -0.6, "hydrogen_bonds_accepted": 0}, {"atoms": "Si2–N3", "group": "NH(Si)", "length_ang": 1.713, "bond_order": 0.8, "charge": -1.18, "hydrogen_bonds_accepted": 0}, {"atoms": "Si2–N5", "group": "NH₂(Si)", "length_ang": 1.989, "bond_order": 0.42, "charge": -0.94, "hydrogen_bonds_accepted": 0}, {"atoms": "Si2–O13", "group": "O(S)", "length_ang": 1.809, "bond_order": 0.49, "charge": -0.93, "hydrogen_bonds_accepted": 0}, {"atoms": "Si2–O16", "group": "OH", "length_ang": 1.651, "bond_order": 0.74, "charge": -0.91, "hydrogen_bonds_accepted": 0}]}], "barrier": {"at_25_C_kJ_per_mol": {"ωB97M-V": 21.3, "PBE0-D3(BJ)": 26.3, "r²SCAN-D4": 26.0, "LC-ωPBE-D3(BJ)": 27.9, "ωB97M-V in C-PCM": 24.6}, "range_over_the_methods_kJ_per_mol": 6.6, "that_range_as_percent_of_ωB97M-V's_barrier": 31, "by_ωB97M-V_it_runs": "from the separate reactants to saddle 1", "its_parts_by_ωB97M-V_kJ_per_mol": {"energy_in_a_vacuum": -149.6, "the_continuum": 100.9, "zero_point_energy": 12.3, "thermal_enthalpy": 0.7, "minus_T_times_entropy": 56.9}, "the_same_rise_by_the_structures'_B3LYP-D4_kJ_per_mol": 23.8}, "rates": [{"celsius": 25, "barrier_by_ωB97M-V_kJ_per_mol": 21.3, "log10_of_the_rate_per_second_with_1_mol_per_L_of_etchant_with_its_parts_together": {"ωB97M-V": 9.1, "PBE0-D3(BJ)": 8.2, "r²SCAN-D4": 8.2, "LC-ωPBE-D3(BJ)": 7.9, "ωB97M-V in C-PCM": 8.5}}, {"celsius": 80, "barrier_by_ωB97M-V_kJ_per_mol": 31.9, "log10_of_the_rate_per_second_with_1_mol_per_L_of_etchant_with_its_parts_together": {"ωB97M-V": 8.2, "PBE0-D3(BJ)": 7.4, "r²SCAN-D4": 7.5, "LC-ωPBE-D3(BJ)": 7.8, "ωB97M-V in C-PCM": 9.0}}, {"celsius": 160, "barrier_by_ωB97M-V_kJ_per_mol": 47.1, "log10_of_the_rate_per_second_with_1_mol_per_L_of_etchant_with_its_parts_together": {"ωB97M-V": 7.3, "PBE0-D3(BJ)": 6.7, "r²SCAN-D4": 6.7, "LC-ωPBE-D3(BJ)": 7.0, "ωB97M-V in C-PCM": 7.9}}], "another_path": {"mechanism": "associative: the centre takes a new group, and the bond breaks afterwards", "points": ["the reactants' complex", "saddle 1", "intermediate 1", {"point": "intermediate 2", "what": "an adduct", "molecules": "Si₄H₁₃N₃SO₄F⁻ + H₃O⁺ + 2 H₂O", "free_energy_at_25_C_kJ_per_mol": {"ωB97M-V": 3.4, "PBE0-D3(BJ)": 5.9, "r²SCAN-D4": 5.4, "LC-ωPBE-D3(BJ)": 1.5, "ωB97M-V in C-PCM": 4.0}, "energy_without_thermal_terms_by_ωB97M-V_kJ_per_mol": -79.4, "note": "It's the same molecule as intermediate 1, but for its conformer and any protons away from the centre, with a like group named as the one that leaves. So no saddle need be crossed between them.", "centre": "Si2", "centre's_charge": 1.78, "centre's_neighbours": [{"atoms": "Si2–N7", "group": "NH(Si), which leaves", "length_ang": 1.714, "bond_order": 0.81, "charge": -1.17, "hydrogen_bonds_accepted": 0}, {"atoms": "Si2–F1", "group": "F", "length_ang": 1.711, "bond_order": 0.48, "charge": -0.64, "hydrogen_bonds_accepted": 0, "angle_from_the_leaving_atom": 92}, {"atoms": "Si2–N3", "group": "NH₂(Si)", "length_ang": 1.872, "bond_order": 0.51, "charge": -0.94, "hydrogen_bonds_accepted": 0, "angle_from_the_leaving_atom": 117}, {"atoms": "Si2–N5", "group": "NH(Si)", "length_ang": 1.719, "bond_order": 0.79, "charge": -1.17, "hydrogen_bonds_accepted": 0, "angle_from_the_leaving_atom": 130}, {"atoms": "Si2–O11", "group": "O(S)", "length_ang": 1.857, "bond_order": 0.44, "charge": -0.95, "hydrogen_bonds_accepted": 0, "angle_from_the_leaving_atom": 93}]}, {"point": "saddle 3", "what": "Between the two ends of its descents, H30 moves from O14 to N5.", "unstable_mode_per_cm": "940i", "that_mode_mostly_changes": ["N5–H30", "O14–H30"], "free_energy_at_25_C_kJ_per_mol": {"ωB97M-V": 11.4, "PBE0-D3(BJ)": 6.9, "r²SCAN-D4": 5.9, "LC-ωPBE-D3(BJ)": 3.7, "ωB97M-V in C-PCM": 6.2}, "energy_without_thermal_terms_by_ωB97M-V_kJ_per_mol": -60.3, "centre": "Si2", "centre's_charge": 1.79, "centre's_neighbours": [{"atoms": "Si2–N7", "group": "NH(Si), which leaves", "length_ang": 1.708, "bond_order": 0.83, "charge": -1.16, "hydrogen_bonds_accepted": 0}, {"atoms": "Si2–F1", "group": "F", "length_ang": 1.704, "bond_order": 0.49, "charge": -0.63, "hydrogen_bonds_accepted": 0, "angle_from_the_leaving_atom": 93}, {"atoms": "Si2–N3", "group": "NH₂(Si)", "length_ang": 1.855, "bond_order": 0.55, "charge": -0.95, "hydrogen_bonds_accepted": 0, "angle_from_the_leaving_atom": 118}, {"atoms": "Si2–N5", "group": "NH(Si)", "length_ang": 1.789, "bond_order": 0.66, "charge": -1.06, "hydrogen_bonds_accepted": 1, "angle_from_the_leaving_atom": 127}, {"atoms": "Si2–O11", "group": "O(S)", "length_ang": 1.809, "bond_order": 0.49, "charge": -0.95, "hydrogen_bonds_accepted": 0, "angle_from_the_leaving_atom": 87}], "other_changing_bonds": [{"atoms": "N5–H30", "length_ang": 1.319, "bond_order": 0.4}, {"atoms": "O14–H30", "length_ang": 1.203, "bond_order": 0.43}]}, {"point": "intermediate 3", "what": "an adduct", "molecules": "Si₄H₁₄N₃SO₄F + 3 H₂O", "free_energy_at_25_C_kJ_per_mol": {"ωB97M-V": -0.7, "PBE0-D3(BJ)": 0.4, "r²SCAN-D4": 2.6, "LC-ωPBE-D3(BJ)": -6.0, "ωB97M-V in C-PCM": -9.5}, "energy_without_thermal_terms_by_ωB97M-V_kJ_per_mol": -79.5, "note": "It's the same molecule as intermediate 6, but for its conformer and any protons away from the centre, with a like group named as the one that leaves. So no saddle need be crossed between them.", "centre": "Si2", "centre's_charge": 1.8, "centre's_neighbours": [{"atoms": "Si2–N7", "group": "NH(Si), which leaves", "length_ang": 1.701, "bond_order": 0.85, "charge": -1.16, "hydrogen_bonds_accepted": 0}, {"atoms": "Si2–F1", "group": "F", "length_ang": 1.694, "bond_order": 0.5, "charge": -0.63, "hydrogen_bonds_accepted": 0, "angle_from_the_leaving_atom": 94}, {"atoms": "Si2–N3", "group": "NH₂(Si)", "length_ang": 1.847, "bond_order": 0.56, "charge": -0.94, "hydrogen_bonds_accepted": 0, "angle_from_the_leaving_atom": 121}, {"atoms": "Si2–N5", "group": "NH₂(Si)", "length_ang": 1.839, "bond_order": 0.58, "charge": -0.96, "hydrogen_bonds_accepted": 0, "angle_from_the_leaving_atom": 126}, {"atoms": "Si2–O11", "group": "O(S)", "length_ang": 1.788, "bond_order": 0.51, "charge": -0.95, "hydrogen_bonds_accepted": 0, "angle_from_the_leaving_atom": 88}]}, {"point": "saddle 4", "what": "Between the two ends of its descents, Si2–O16 forms.", "unstable_mode_per_cm": "45i", "that_mode_mostly_changes": ["Si2–O16"], "free_energy_at_25_C_kJ_per_mol": {"ωB97M-V": 16.3, "PBE0-D3(BJ)": 24.0, "r²SCAN-D4": 24.0, "LC-ωPBE-D3(BJ)": 13.9, "ωB97M-V in C-PCM": 7.0}, "energy_without_thermal_terms_by_ωB97M-V_kJ_per_mol": -60.8, "centre": "Si2", "centre's_charge": 1.8, "centre's_neighbours": [{"atoms": "Si2–N7", "group": "NH(Si), which leaves", "length_ang": 1.705, "bond_order": 0.79, "charge": -1.18, "hydrogen_bonds_accepted": 0}, {"atoms": "Si2–F1", "group": "F", "length_ang": 1.682, "bond_order": 0.52, "charge": -0.63, "hydrogen_bonds_accepted": 0, "angle_from_the_leaving_atom": 97}, {"atoms": "Si2–N3", "group": "NH₂(Si)", "length_ang": 1.862, "bond_order": 0.57, "charge": -0.93, "hydrogen_bonds_accepted": 0, "angle_from_the_leaving_atom": 113}, {"atoms": "Si2–N5", "group": "NH₂(Si)", "length_ang": 1.872, "bond_order": 0.56, "charge": -0.93, "hydrogen_bonds_accepted": 0, "angle_from_the_leaving_atom": 112}, {"atoms": "Si2–O13", "group": "O(S)", "length_ang": 1.767, "bond_order": 0.54, "charge": -0.95, "hydrogen_bonds_accepted": 0, "angle_from_the_leaving_atom": 92}, {"atoms": "Si2–O16", "group": "OH₂", "length_ang": 3.214, "bond_order": 0.03, "charge": -0.82, "hydrogen_bonds_accepted": 0, "angle_from_the_leaving_atom": 174}]}, {"point": "intermediate 4", "what": "an adduct", "molecules": "Si₄H₁₆N₃SO₅F + 2 H₂O", "free_energy_at_25_C_kJ_per_mol": {"ωB97M-V": -15.3, "PBE0-D3(BJ)": -6.1, "r²SCAN-D4": -7.6, "LC-ωPBE-D3(BJ)": -20.3, "ωB97M-V in C-PCM": -22.7}, "energy_without_thermal_terms_by_ωB97M-V_kJ_per_mol": -102.5, "note": "It's the same molecule as intermediate 7, but for its conformer and any protons away from the centre, with a like group named as the one that leaves. So no saddle need be crossed between them.", "centre": "Si2", "centre's_charge": 1.77, "centre's_neighbours": [{"atoms": "Si2–N7", "group": "NH(Si), which leaves", "length_ang": 1.765, "bond_order": 0.67, "charge": -1.18, "hydrogen_bonds_accepted": 0}, {"atoms": "Si2–F1", "group": "F", "length_ang": 1.676, "bond_order": 0.52, "charge": -0.63, "hydrogen_bonds_accepted": 0, "angle_from_the_leaving_atom": 96}, {"atoms": "Si2–N3", "group": "NH₂(Si)", "length_ang": 1.948, "bond_order": 0.48, "charge": -0.93, "hydrogen_bonds_accepted": 0, "angle_from_the_leaving_atom": 97}, {"atoms": "Si2–N5", "group": "NH₂(Si)", "length_ang": 1.954, "bond_order": 0.47, "charge": -0.93, "hydrogen_bonds_accepted": 0, "angle_from_the_leaving_atom": 95}, {"atoms": "Si2–O13", "group": "O(S)", "length_ang": 1.781, "bond_order": 0.52, "charge": -0.95, "hydrogen_bonds_accepted": 0, "angle_from_the_leaving_atom": 89}, {"atoms": "Si2–O16", "group": "OH₂", "length_ang": 1.916, "bond_order": 0.41, "charge": -0.7, "hydrogen_bonds_accepted": 0, "angle_from_the_leaving_atom": 177}]}, {"point": "saddle 5", "what": "Between the two ends of its descents, H25 moves from O15 to N7 and H29 moves from O16 to O15.", "unstable_mode_per_cm": "334i", "that_mode_mostly_changes": ["O16–H29", "O15–H29"], "free_energy_at_25_C_kJ_per_mol": {"ωB97M-V": 15.5, "PBE0-D3(BJ)": 17.5, "r²SCAN-D4": 10.5, "LC-ωPBE-D3(BJ)": 8.3, "ωB97M-V in C-PCM": 14.4}, "energy_without_thermal_terms_by_ωB97M-V_kJ_per_mol": -75.0, "centre": "Si2", "centre's_charge": 1.76, "centre's_neighbours": [{"atoms": "Si2–N7", "group": "NH(Si), which leaves", "length_ang": 1.803, "bond_order": 0.66, "charge": -1.16, "hydrogen_bonds_accepted": 1}, {"atoms": "Si2–F1", "group": "F", "length_ang": 1.684, "bond_order": 0.51, "charge": -0.62, "hydrogen_bonds_accepted": 0, "angle_from_the_leaving_atom": 93}, {"atoms": "Si2–N3", "group": "NH₂(Si)", "length_ang": 1.996, "bond_order": 0.45, "charge": -0.92, "hydrogen_bonds_accepted": 0, "angle_from_the_leaving_atom": 176}, {"atoms": "Si2–N5", "group": "NH₂(Si)", "length_ang": 2.002, "bond_order": 0.43, "charge": -0.91, "hydrogen_bonds_accepted": 0, "angle_from_the_leaving_atom": 91}, {"atoms": "Si2–O13", "group": "O(S)", "length_ang": 1.792, "bond_order": 0.51, "charge": -0.95, "hydrogen_bonds_accepted": 0, "angle_from_the_leaving_atom": 90}, {"atoms": "Si2–O16", "group": "OH", "length_ang": 1.783, "bond_order": 0.53, "charge": -0.79, "hydrogen_bonds_accepted": 1, "angle_from_the_leaving_atom": 97}], "other_changing_bonds": [{"atoms": "N7–H25", "length_ang": 1.93, "bond_order": 0.09}, {"atoms": "O15–H29", "length_ang": 1.136, "bond_order": 0.49}, {"atoms": "O16–H29", "length_ang": 1.297, "bond_order": 0.34}]}, {"point": "intermediate 5", "what": "an adduct", "molecules": "Si₄H₁₆N₃SO₅F + 2 H₂O", "free_energy_at_25_C_kJ_per_mol": {"ωB97M-V": -52.1, "PBE0-D3(BJ)": -41.6, "r²SCAN-D4": -46.4, "LC-ωPBE-D3(BJ)": -56.3, "ωB97M-V in C-PCM": -59.6}, "energy_without_thermal_terms_by_ωB97M-V_kJ_per_mol": -145.0, "centre": "Si2", "centre's_charge": 1.78, "centre's_neighbours": [{"atoms": "Si2–N7", "group": "NH₂(Si), which leaves", "length_ang": 1.937, "bond_order": 0.48, "charge": -0.93, "hydrogen_bonds_accepted": 0}, {"atoms": "Si2–F1", "group": "F", "length_ang": 1.685, "bond_order": 0.5, "charge": -0.62, "hydrogen_bonds_accepted": 0, "angle_from_the_leaving_atom": 90}, {"atoms": "Si2–N3", "group": "NH₂(Si)", "length_ang": 1.955, "bond_order": 0.47, "charge": -0.92, "hydrogen_bonds_accepted": 0, "angle_from_the_leaving_atom": 175}, {"atoms": "Si2–N5", "group": "NH₂(Si)", "length_ang": 1.979, "bond_order": 0.46, "charge": -0.93, "hydrogen_bonds_accepted": 0, "angle_from_the_leaving_atom": 87}, {"atoms": "Si2–O13", "group": "O(S)", "length_ang": 1.783, "bond_order": 0.52, "charge": -0.96, "hydrogen_bonds_accepted": 0, "angle_from_the_leaving_atom": 88}, {"atoms": "Si2–O16", "group": "OH", "length_ang": 1.702, "bond_order": 0.63, "charge": -0.91, "hydrogen_bonds_accepted": 0, "angle_from_the_leaving_atom": 93}]}, {"point": "saddle 6", "what": "Between the two ends of its descents, Si2–N7 breaks.", "unstable_mode_per_cm": "72i", "that_mode_mostly_changes": ["Si2–N7"], "free_energy_at_25_C_kJ_per_mol": {"ωB97M-V": -10.4, "PBE0-D3(BJ)": 0.9, "r²SCAN-D4": -7.4, "LC-ωPBE-D3(BJ)": -8.7, "ωB97M-V in C-PCM": -17.2}, "energy_without_thermal_terms_by_ωB97M-V_kJ_per_mol": -89.1, "centre": "Si2", "centre's_charge": 1.86, "centre's_neighbours": [{"atoms": "Si2–N7", "group": "NH₂(Si), which leaves", "length_ang": 3.155, "bond_order": 0.04, "charge": -1.02, "hydrogen_bonds_accepted": 0}, {"atoms": "Si2–F1", "group": "F", "length_ang": 1.651, "bond_order": 0.57, "charge": -0.58, "hydrogen_bonds_accepted": 0, "angle_from_the_leaving_atom": 71}, {"atoms": "Si2–N3", "group": "NH₂(Si)", "length_ang": 1.909, "bond_order": 0.51, "charge": -0.94, "hydrogen_bonds_accepted": 0, "angle_from_the_leaving_atom": 91}, {"atoms": "Si2–N5", "group": "NH₂(Si)", "length_ang": 1.909, "bond_order": 0.5, "charge": -0.92, "hydrogen_bonds_accepted": 0, "angle_from_the_leaving_atom": 72}, {"atoms": "Si2–O13", "group": "O(S)", "length_ang": 1.708, "bond_order": 0.61, "charge": -0.94, "hydrogen_bonds_accepted": 0, "angle_from_the_leaving_atom": 70}, {"atoms": "Si2–O16", "group": "OH", "length_ang": 1.63, "bond_order": 0.77, "charge": -0.93, "hydrogen_bonds_accepted": 0, "angle_from_the_leaving_atom": 169}]}, "the products' complex"], "barrier_at_25_C_kJ_per_mol": {"ωB97M-V": 41.6, "PBE0-D3(BJ)": 42.5, "r²SCAN-D4": 39.0, "LC-ωPBE-D3(BJ)": 47.7, "ωB97M-V in C-PCM": 42.4}}, "a_third_path": {"mechanism": "associative: the centre takes a new group, and the bond breaks afterwards", "points": ["the reactants' complex", {"point": "held point 1", "what": "No lower saddle was found for this part, in which Si2–O11 forms. In its place this is the structure relaxed with Si2–O11 held apart, from which DFT falls to the bonded side when it's let go.", "force_left_on_that_bond_eV_per_ang": 0.03, "free_energy_at_25_C_kJ_per_mol": {"ωB97M-V": 41.6, "PBE0-D3(BJ)": 37.3, "r²SCAN-D4": 38.1, "LC-ωPBE-D3(BJ)": 38.4, "ωB97M-V in C-PCM": 45.7}, "energy_without_thermal_terms_by_ωB97M-V_kJ_per_mol": -28.9, "centre": "Si2", "centre's_charge": 1.86, "centre's_neighbours": [{"atoms": "Si2–N7", "group": "NH(Si), which leaves", "length_ang": 1.677, "bond_order": 0.86, "charge": -1.2, "hydrogen_bonds_accepted": 0}, {"atoms": "Si2–F1", "group": "F", "length_ang": 1.614, "bond_order": 0.63, "charge": -0.57, "hydrogen_bonds_accepted": 0, "angle_from_the_leaving_atom": 108}, {"atoms": "Si2–N3", "group": "NH₂(Si)", "length_ang": 1.819, "bond_order": 0.57, "charge": -0.97, "hydrogen_bonds_accepted": 0, "angle_from_the_leaving_atom": 109}, {"atoms": "Si2–N5", "group": "NH(Si)", "length_ang": 1.684, "bond_order": 0.85, "charge": -1.19, "hydrogen_bonds_accepted": 0, "angle_from_the_leaving_atom": 119}, {"atoms": "Si2–O11", "group": "O(S)", "length_ang": 3.369, "bond_order": 0, "charge": -1.06, "hydrogen_bonds_accepted": 0, "angle_from_the_leaving_atom": 78}]}, "intermediate 2", "intermediate 1", "saddle 2", "the products' complex"], "barrier_at_25_C_kJ_per_mol": {"ωB97M-V": 41.6, "PBE0-D3(BJ)": 37.3, "r²SCAN-D4": 38.1, "LC-ωPBE-D3(BJ)": 38.4, "ωB97M-V in C-PCM": 45.7}}, "other_minima": [{"point": "intermediate 6", "what": "an adduct", "molecules": "Si₄H₁₄N₃SO₄F + 3 H₂O", "free_energy_at_25_C_kJ_per_mol": {"ωB97M-V": 1.6, "PBE0-D3(BJ)": 1.4, "r²SCAN-D4": 4.4, "LC-ωPBE-D3(BJ)": -4.1, "ωB97M-V in C-PCM": -8.7}, "energy_without_thermal_terms_by_ωB97M-V_kJ_per_mol": -79.5, "note": "It's the same molecule as intermediate 3, but for its conformer and any protons away from the centre, with a like group named as the one that leaves. So no saddle need be crossed between them.", "centre": "Si2", "centre's_charge": 1.8, "centre's_neighbours": [{"atoms": "Si2–N7", "group": "NH₂(Si), which leaves", "length_ang": 1.845, "bond_order": 0.57, "charge": -0.94, "hydrogen_bonds_accepted": 0}, {"atoms": "Si2–F1", "group": "F", "length_ang": 1.685, "bond_order": 0.51, "charge": -0.63, "hydrogen_bonds_accepted": 0, "angle_from_the_leaving_atom": 89}, {"atoms": "Si2–N3", "group": "NH₂(Si)", "length_ang": 1.846, "bond_order": 0.57, "charge": -0.95, "hydrogen_bonds_accepted": 0, "angle_from_the_leaving_atom": 116}, {"atoms": "Si2–N5", "group": "NH(Si)", "length_ang": 1.701, "bond_order": 0.84, "charge": -1.16, "hydrogen_bonds_accepted": 0, "angle_from_the_leaving_atom": 122}, {"atoms": "Si2–O11", "group": "O(S)", "length_ang": 1.795, "bond_order": 0.5, "charge": -0.96, "hydrogen_bonds_accepted": 0, "angle_from_the_leaving_atom": 89}]}, {"point": "intermediate 7", "what": "an adduct", "molecules": "Si₄H₁₆N₃SO₅F + 2 H₂O", "free_energy_at_25_C_kJ_per_mol": {"ωB97M-V": -18.3, "PBE0-D3(BJ)": -8.4, "r²SCAN-D4": -10.1, "LC-ωPBE-D3(BJ)": -23.4, "ωB97M-V in C-PCM": -27.1}, "energy_without_thermal_terms_by_ωB97M-V_kJ_per_mol": -103.6, "note": "It's the same molecule as intermediate 4, but for its conformer and any protons away from the centre, with a like group named as the one that leaves. So no saddle need be crossed between them.", "centre": "Si2", "centre's_charge": 1.78, "centre's_neighbours": [{"atoms": "Si2–N7", "group": "NH₂(Si), which leaves", "length_ang": 1.947, "bond_order": 0.47, "charge": -0.93, "hydrogen_bonds_accepted": 0}, {"atoms": "Si2–F1", "group": "F", "length_ang": 1.673, "bond_order": 0.52, "charge": -0.63, "hydrogen_bonds_accepted": 0, "angle_from_the_leaving_atom": 91}, {"atoms": "Si2–N3", "group": "NH(Si)", "length_ang": 1.766, "bond_order": 0.67, "charge": -1.18, "hydrogen_bonds_accepted": 0, "angle_from_the_leaving_atom": 95}, {"atoms": "Si2–N5", "group": "NH₂(Si)", "length_ang": 1.969, "bond_order": 0.46, "charge": -0.92, "hydrogen_bonds_accepted": 0, "angle_from_the_leaving_atom": 171}, {"atoms": "Si2–O13", "group": "O(S)", "length_ang": 1.774, "bond_order": 0.51, "charge": -0.95, "hydrogen_bonds_accepted": 0, "angle_from_the_leaving_atom": 89}, {"atoms": "Si2–O16", "group": "OH₂", "length_ang": 1.895, "bond_order": 0.42, "charge": -0.7, "hydrogen_bonds_accepted": 0, "angle_from_the_leaving_atom": 84}]}], "net_reaction": {"about": "That bond's reaction with the neutral reagent, between separate molecules in the continuum with no explicit water, each at 1 mol/L but for water, which is pure. The form of O=S(=O)(O)O[Si](F)(N[SiH3])N[SiH3] that is used has NH₂(Si)(Si) and O(S) in place of the named form's NH(Si)(Si) and OH(S), since none was found that is clearly lower by ωB97M-V. Against eight measured equilibria, ωB97M-V's net reactions are 28 kJ/mol (109%) too favourable for the four in which HF replaces a borate's OH, and 6 (47%) off on average for the rest.", "smiles": "F[Si](N[SiH3])(N[SiH3])N[SiH3] + O=S(=O)(O)O >> N[SiH3] + O=S(=O)(O)O[Si](F)(N[SiH3])N[SiH3]", "free_energy_at_25_C_kJ_per_mol": {"ωB97M-V": -32.9, "PBE0-D3(BJ)": -30.7, "r²SCAN-D4": -35.9, "LC-ωPBE-D3(BJ)": -32.2, "CCSD(T)": -34.1, "ωB97M-V in C-PCM": -26.8}, "energy_without_thermal_terms_by_ωB97M-V_kJ_per_mol": -39.6}, "other_saddles_or_held_points": {"about": "These are the structures' own B3LYP-D4 energies, with no thermal terms, above the reactants' complex. None is on the paths above.", "list": [{"between": ["intermediate 7", "an adduct"], "is_a_saddle": true, "energy_kJ_per_mol": -6.9, "changing_bonds_ang": ["O–H 1.16", "O–H 1.25"]}, {"between": ["intermediate 6", "intermediate 1"], "is_a_saddle": true, "energy_kJ_per_mol": -2.4, "changing_bonds_ang": ["N–H 1.32", "O–H 1.21"]}, {"between": ["intermediate 7", "intermediate 6"], "is_a_saddle": true, "energy_kJ_per_mol": 3.3, "changing_bonds_ang": ["Si–O 3.26"]}, {"between": ["the products' complex", "an adduct"], "is_a_saddle": true, "energy_kJ_per_mol": 10.6, "changing_bonds_ang": ["Si–N 2.83"]}, {"between": ["intermediate 5", "an adduct"], "is_a_saddle": true, "energy_kJ_per_mol": 11.4, "changing_bonds_ang": ["N–H 2.67", "O–H 1.04", "O–H 1.50"]}]}, "starts_in_the_search": 10293, "doubts": ["Some of these results are doubtful; see the notes after them."], "series": ["SiF–NHSiH₃, with F or NHSiH₃ on the centre, in which what changes is the number of NHSiH₃ groups on the centre", "Si(NHSiH₃)₂F–NHSiH₃ with each etchant"], "structures_ang": {"the separate cluster": ["F 2.335 0.497 1.567", "Si 1.005 0.212 0.675", "N 0.763 -1.472 0.594", "Si -0.725 -2.318 0.884", "N 1.253 0.856 -0.883", "Si 0.947 0.055 -2.392", "N -0.323 0.971 1.425", "Si -1.495 1.994 0.653", "H 1.566 -2.056 0.354", "H -1.124 -2.294 2.315", "H -0.524 -3.727 0.468", "H -1.836 -1.725 0.099", "H 1.613 1.810 -0.951", "H 1.922 -1.033 -2.667", "H 1.054 1.072 -3.465", "H -0.410 -0.544 -2.410", "H -0.460 0.817 2.426", "H -0.924 3.302 0.241", "H -2.584 2.236 1.629", "H -2.053 1.347 -0.560"], "the reactants' complex": ["F 1.823 -1.812 1.981", "Si 1.218 -1.227 0.604", "N 1.924 0.191 0.059", "Si 3.352 0.450 -0.905", "N 1.217 -2.497 -0.503", "Si 1.021 -2.476 -2.237", "N -0.461 -0.801 1.129", "Si -1.407 -1.963 2.173", "O -1.822 3.295 1.236", "S -0.363 2.896 1.687", "O 0.425 2.690 0.461", "O -0.483 1.643 2.447", "O 0.096 4.020 2.478", "O -3.310 1.354 0.471", "O -1.775 -0.136 -1.210", "O -0.332 1.931 -2.105", "H 1.437 1.065 0.311", "H 3.901 -0.877 -1.266", "H 3.009 1.208 -2.133", "H 4.368 1.221 -0.146", "H 1.240 -3.432 -0.088", "H 2.067 -3.315 -2.869", "H 1.151 -1.072 -2.683", "H -0.309 -3.001 -2.637", "H -1.006 -0.616 0.242", "H -0.887 -1.806 3.543", "H -2.818 -1.550 2.053", "H -1.164 -3.312 1.629", "H 0.494 1.687 -2.549", "H -0.457 0.131 1.625", "H -1.233 0.565 -1.666", "H -3.539 0.786 1.224", "H -2.842 0.763 -0.170", "H -2.382 2.488 0.923", "H -0.057 2.251 -1.217", "H -2.096 -0.743 -1.893"], "saddle 1": ["F 1.236 -1.916 -0.778", "Si 0.703 -0.828 0.340", "N -0.920 -1.294 0.404", "Si -1.686 -2.564 -0.504", "N 1.906 -1.053 1.513", "Si 3.125 -2.295 1.553", "N 1.018 0.649 -0.686", "Si 2.732 1.267 -0.728", "O -2.055 2.005 2.307", "S -0.544 2.141 1.905", "O -0.498 2.688 0.540", "O 0.028 0.778 1.915", "O 0.031 3.001 2.913", "O -3.446 0.682 0.621", "O -0.440 0.208 -3.074", "O -2.275 1.739 -1.564", "H -1.539 -0.777 1.025", "H -1.627 -2.318 -1.967", "H -1.060 -3.884 -0.244", "H -3.104 -2.603 -0.077", "H 1.843 -0.470 2.346", "H 2.534 -3.655 1.497", "H 3.856 -2.132 2.832", "H 4.077 -2.166 0.424", "H 0.416 1.441 -0.372", "H 3.604 0.122 -1.042", "H 2.758 2.291 -1.790", "H 2.996 1.844 0.602", "H -3.120 0.978 -0.271", "H 0.666 0.443 -1.652", "H -0.175 0.583 -3.929", "H -4.378 0.946 0.667", "H -0.689 -0.711 -3.263", "H -2.619 1.466 1.623", "H -1.689 1.175 -2.114", "H -1.666 2.218 -0.971"], "intermediate 1": ["F 1.664 -0.306 1.749", "Si 0.472 0.593 0.915", "N 0.346 1.762 2.169", "Si -0.649 3.177 2.253", "N 1.411 0.600 -0.518", "Si 2.984 -0.076 -0.747", "N -0.687 -0.860 1.139", "Si -1.503 -0.972 2.757", "O -0.852 1.571 -2.328", "S -1.742 1.308 -1.190", "O -2.188 -0.116 -1.185", "O -0.930 1.499 0.103", "O -2.866 2.223 -1.117", "O 0.393 -0.396 -3.853", "O 0.553 -3.062 -0.352", "O -0.812 -2.011 -2.302", "H 1.004 1.644 2.937", "H -0.275 3.861 3.521", "H -2.102 2.883 2.316", "H -0.419 4.137 1.144", "H 1.015 1.074 -1.329", "H 3.022 -1.551 -0.551", "H 3.368 0.198 -2.157", "H 4.018 0.513 0.141", "H -0.167 -1.731 0.928", "H -2.249 -2.247 2.753", "H -2.412 0.183 2.852", "H -0.456 -0.965 3.793", "H 0.396 -4.013 -0.239", "H -1.415 -0.815 0.402", "H 0.040 0.396 -3.386", "H 1.359 -0.328 -3.795", "H 1.517 -2.965 -0.433", "H -0.214 -1.477 -2.953", "H -1.387 -1.299 -1.860", "H -0.238 -2.431 -1.575"], "saddle 2": ["F 0.886 0.354 -2.248", "Si 0.435 0.682 -0.720", "N -1.235 1.060 -0.878", "Si -2.008 1.432 -2.419", "N 1.536 1.866 -0.238", "Si 2.995 2.394 -1.028", "N -0.407 1.054 2.049", "Si 0.940 0.898 3.138", "O 1.195 -2.790 1.153", "S 1.541 -2.041 -0.051", "O 1.182 -2.743 -1.282", "O 2.889 -1.508 -0.060", "O 0.545 -0.795 0.023", "O -2.455 -1.342 -0.067", "O -1.319 -2.076 2.096", "O -1.507 -2.846 -1.877", "H -1.586 1.643 -0.115", "H -2.005 0.210 -3.254", "H -1.317 2.523 -3.149", "H -3.396 1.842 -2.109", "H 1.292 2.385 0.605", "H 3.724 1.226 -1.574", "H 2.729 3.335 -2.146", "H 3.823 3.085 -0.013", "H -0.993 1.878 2.197", "H 0.560 0.674 4.561", "H 1.716 2.161 3.065", "H 1.781 -0.237 2.704", "H -2.062 -0.445 -0.296", "H -1.013 0.232 2.008", "H -0.421 -2.396 1.843", "H -2.024 -1.647 0.823", "H -1.754 -2.825 2.532", "H -2.104 -1.982 -0.811", "H -1.632 -2.415 -2.737", "H -0.531 -2.846 -1.724"], "the products' complex": ["F -0.547 2.222 -0.718", "Si 0.505 1.906 0.500", "N 1.815 2.978 0.763", "Si 3.439 2.827 0.166", "N -0.688 2.992 1.664", "Si -2.270 2.240 2.122", "N -1.631 -2.127 -2.041", "Si -2.655 -1.225 -0.830", "O 1.147 -1.356 -0.084", "S 1.588 -0.469 -1.186", "O 2.952 -0.732 -1.609", "O 0.627 -0.506 -2.297", "O 1.578 0.966 -0.612", "O -0.968 -4.670 -1.123", "O 1.502 -4.078 -0.146", "O 0.084 0.618 1.443", "H -0.731 -1.614 -2.203", "H 4.114 1.582 0.608", "H 4.184 3.977 0.746", "H 3.546 2.920 -1.310", "H -0.177 3.220 2.527", "H -2.789 1.483 0.970", "H -2.038 1.391 3.304", "H -3.188 3.352 2.456", "H -2.088 -2.224 -2.957", "H -1.928 -1.307 0.445", "H -2.770 0.151 -1.343", "H -3.953 -1.924 -0.789", "H 1.433 -3.097 -0.088", "H -0.846 3.900 1.209", "H 1.660 3.796 1.349", "H -0.079 -4.526 -0.707", "H 0.410 -0.250 1.120", "H 1.702 -4.373 0.755", "H -1.549 -4.938 -0.394", "H -1.390 -3.104 -1.711"], "intermediate 2": ["F 1.153 -2.158 -0.195", "Si -0.244 -1.184 -0.040", "N 0.360 -0.211 -1.520", "Si 0.034 -0.961 -3.140", "N -1.302 -2.470 -0.463", "Si -3.030 -2.473 -0.581", "N 0.255 -0.625 1.501", "Si 1.663 -1.093 2.387", "O -1.077 2.125 -0.664", "S -2.029 1.387 0.214", "O -1.758 -0.109 -0.034", "O -3.409 1.629 -0.163", "O -1.756 1.667 1.630", "O 1.296 2.852 0.131", "O 2.901 0.970 -0.674", "O 0.647 2.680 2.576", "H 1.373 -0.027 -1.400", "H -1.426 -0.941 -3.330", "H 0.591 -2.324 -3.128", "H 0.719 -0.108 -4.133", "H -0.853 -3.375 -0.593", "H -3.413 -3.877 -0.894", "H -3.555 -1.614 -1.670", "H -3.717 -2.095 0.680", "H -0.357 0.041 1.970", "H 2.932 -0.707 1.712", "H 1.612 -0.387 3.692", "H 1.734 -2.552 2.651", "H -0.264 2.364 2.370", "H -0.072 0.731 -1.496", "H 0.383 2.595 -0.229", "H 1.170 2.825 1.159", "H 3.624 1.284 -1.240", "H 1.951 2.126 -0.148", "H 3.329 0.478 0.047", "H 0.536 3.536 3.018"], "saddle 3": ["F 1.621 0.526 1.385", "Si 0.439 -0.486 0.691", "N 1.165 -0.105 -0.973", "Si 2.553 -1.174 -1.468", "N -0.820 0.665 1.232", "Si -0.744 1.279 2.907", "N 0.996 -1.870 1.522", "Si 0.357 -3.485 1.483", "O -1.160 -0.820 -2.387", "S -1.857 -1.387 -1.223", "O -0.779 -1.557 -0.111", "O -2.858 -0.444 -0.692", "O -2.397 -2.714 -1.456", "O -0.800 2.748 -0.188", "O -2.792 2.095 -1.757", "O 1.686 2.729 -1.224", "H 0.420 -0.205 -1.696", "H 3.008 -0.666 -2.778", "H 2.017 -2.542 -1.565", "H 3.596 -1.042 -0.436", "H -1.761 0.313 1.011", "H -0.201 0.246 3.816", "H 0.100 2.491 2.936", "H -2.134 1.614 3.288", "H 1.769 -1.716 2.167", "H 1.186 -4.267 2.439", "H 0.467 -4.129 0.153", "H -1.054 -3.569 1.933", "H 1.850 3.052 -2.124", "H -0.774 1.746 0.479", "H 0.079 2.828 -0.648", "H -1.513 2.578 -0.881", "H -2.871 1.160 -1.451", "H -2.599 2.038 -2.705", "H 1.468 0.891 -1.015", "H 2.339 3.180 -0.664"], "intermediate 3": ["F 1.096 0.646 1.692", "Si 0.284 -0.486 0.728", "N 1.229 0.129 -0.734", "Si 2.771 -0.780 -1.089", "N -1.259 0.465 1.041", "Si -1.656 0.846 2.777", "N 0.832 -1.815 1.636", "Si 0.428 -3.498 1.446", "O -0.898 -0.609 -2.499", "S -1.570 -1.507 -1.536", "O -0.576 -1.640 -0.333", "O -2.789 -0.903 -0.995", "O -1.750 -2.851 -2.047", "O -0.972 2.847 -0.264", "O -1.653 2.032 -2.793", "O 1.833 2.917 -0.482", "H 0.619 0.068 -1.574", "H 3.356 -0.131 -2.278", "H 2.388 -2.178 -1.348", "H 3.625 -0.634 0.102", "H -2.066 0.018 0.570", "H -1.163 -0.268 3.608", "H -1.003 2.125 3.105", "H -3.128 0.954 2.831", "H 1.429 -1.591 2.431", "H 0.897 -4.064 0.160", "H -1.025 -3.762 1.581", "H 1.132 -4.204 2.548", "H 2.366 3.210 0.274", "H -1.157 1.408 0.540", "H -0.004 2.993 -0.326", "H -1.250 2.612 -1.184", "H -2.602 2.077 -2.984", "H -1.450 1.071 -2.727", "H 1.469 1.141 -0.620", "H 2.217 3.361 -1.254"], "saddle 4": ["F 1.845 0.867 -0.746", "Si 0.425 0.588 0.113", "N 0.836 -1.223 -0.023", "Si 1.961 -1.840 1.271", "N -0.366 1.858 -1.012", "Si 0.079 3.595 -0.665", "N 0.923 1.272 1.593", "Si -0.012 1.476 3.045", "O -2.697 -1.147 -0.610", "S -2.653 -0.010 0.325", "O -3.386 -0.250 1.551", "O -3.004 1.246 -0.346", "O -1.153 0.134 0.766", "O -1.189 -3.253 0.296", "O 1.614 -2.000 -2.683", "O -0.782 -0.491 -2.664", "H 1.262 -1.436 -0.949", "H 2.269 -3.233 0.888", "H 1.226 -1.776 2.546", "H 3.168 -0.995 1.264", "H -0.137 1.608 -1.984", "H -0.598 3.940 0.597", "H -0.452 4.373 -1.802", "H 1.544 3.689 -0.572", "H 1.878 1.628 1.627", "H -1.231 2.288 2.819", "H 0.865 2.194 4.004", "H -0.416 0.185 3.650", "H 1.705 -2.953 -2.839", "H -1.405 1.789 -0.961", "H 0.005 -1.850 0.029", "H 2.342 -1.590 -3.178", "H -1.456 -0.933 -2.114", "H -0.064 -1.142 -2.792", "H -1.887 -2.667 -0.070", "H -1.060 -3.942 -0.373"], "intermediate 4": ["F 1.710 0.683 -1.094", "Si 0.304 0.393 -0.229", "N 0.980 -1.390 0.169", "Si 2.077 -1.589 1.585", "N -0.449 2.025 -0.995", "Si 0.237 3.602 -0.446", "N 0.848 1.153 1.269", "Si -0.069 1.433 2.704", "O -2.748 -1.180 -0.887", "S -2.730 -0.140 0.170", "O -3.436 -0.546 1.368", "O -3.140 1.163 -0.355", "O -1.230 -0.009 0.583", "O -1.228 -3.317 0.168", "O 1.356 -2.044 -2.869", "O -0.379 -0.410 -1.828", "H 1.478 -1.724 -0.668", "H 2.576 -2.983 1.507", "H 1.307 -1.406 2.825", "H 3.206 -0.650 1.454", "H -0.359 1.957 -2.016", "H -0.333 3.936 0.869", "H -0.200 4.599 -1.452", "H 1.707 3.515 -0.431", "H 1.803 1.504 1.282", "H -1.307 2.220 2.470", "H 0.800 2.219 3.621", "H -0.471 0.195 3.419", "H 0.982 -2.865 -3.227", "H -1.473 2.017 -0.834", "H 0.187 -2.059 0.257", "H 1.896 -1.675 -3.587", "H -1.257 -0.861 -1.722", "H 0.247 -1.032 -2.318", "H -1.863 -2.723 -0.285", "H -1.028 -4.010 -0.479"], "saddle 5": ["F 0.229 2.190 0.327", "Si 0.270 0.542 -0.014", "N 1.962 0.487 1.043", "Si 1.848 0.744 2.832", "N 1.459 0.919 -1.581", "Si 1.611 2.639 -2.124", "N -1.198 0.626 -1.058", "Si -1.646 -0.545 -2.254", "O 2.073 -2.446 0.861", "S 0.713 -2.510 0.325", "O -0.291 -2.521 1.416", "O 0.505 -3.577 -0.637", "O 0.480 -1.182 -0.458", "O -3.079 -2.279 1.173", "O -2.931 0.330 1.105", "O -0.561 0.165 1.518", "H 2.624 1.180 0.675", "H 3.245 0.957 3.282", "H 1.312 -0.479 3.453", "H 1.049 1.948 3.111", "H 1.082 0.356 -2.353", "H 2.365 3.367 -1.087", "H 0.254 3.169 -2.342", "H 2.369 2.617 -3.395", "H -2.696 0.521 0.155", "H -2.750 0.042 -3.058", "H -2.131 -1.808 -1.651", "H -0.541 -0.883 -3.198", "H -1.846 0.326 1.443", "H 2.396 0.518 -1.444", "H 2.416 -0.428 0.886", "H -3.378 -2.647 0.327", "H -0.523 -0.796 1.736", "H -3.136 -0.665 1.119", "H -2.111 -2.459 1.198", "H -1.441 1.581 -1.329"], "intermediate 5": ["F -0.664 2.300 0.349", "Si -0.270 0.664 0.435", "N 0.825 1.053 2.008", "Si -0.089 1.448 3.526", "N 1.326 1.052 -0.669", "Si 1.578 2.735 -1.287", "N -1.230 0.360 -1.220", "Si -2.777 -0.571 -1.112", "O -0.856 -2.264 2.092", "S 0.437 -2.161 1.406", "O 0.764 -3.355 0.628", "O 1.516 -1.758 2.311", "O 0.299 -1.023 0.344", "O 0.142 -3.356 -2.067", "O 0.845 -0.850 -2.815", "O -1.631 0.321 1.399", "H 1.481 1.822 1.823", "H -1.071 2.507 3.243", "H 0.938 1.953 4.468", "H -0.681 0.209 4.052", "H 1.311 0.397 -1.475", "H 1.755 3.628 -0.128", "H 0.416 3.084 -2.123", "H 2.811 2.698 -2.104", "H -1.438 1.274 -1.643", "H -2.547 -1.802 -0.341", "H -3.131 -0.908 -2.510", "H -3.811 0.302 -0.529", "H 0.801 -0.751 -3.777", "H 2.161 0.750 -0.152", "H 1.423 0.231 2.206", "H 0.359 -3.396 -1.107", "H -1.644 -0.583 1.766", "H 0.639 -1.800 -2.621", "H 0.622 -4.097 -2.465", "H -0.609 -0.111 -1.909"], "saddle 6": ["F 1.814 0.890 -0.251", "Si 0.164 0.906 -0.289", "N 0.300 -0.651 -1.386", "Si 1.562 -0.665 -2.690", "N 0.266 2.118 1.182", "Si -1.294 2.763 1.862", "N 1.109 -0.728 2.239", "Si 2.792 -1.115 2.091", "O -2.038 -1.956 0.972", "S -2.423 -0.717 0.303", "O -3.548 -0.045 0.918", "O -2.557 -0.883 -1.149", "O -1.198 0.275 0.526", "O -2.296 1.201 -3.010", "O 0.327 -3.140 0.078", "O -0.292 2.000 -1.408", "H -0.633 -0.825 -1.793", "H 2.824 -1.105 -2.071", "H 1.096 -1.639 -3.700", "H 1.657 0.688 -3.266", "H 0.898 2.887 0.922", "H -1.764 1.805 2.876", "H -2.242 2.962 0.755", "H -0.942 4.056 2.487", "H 0.442 -1.447 1.959", "H 3.045 -1.616 0.722", "H 3.571 0.123 2.340", "H 3.281 -2.149 3.049", "H -0.564 -2.912 0.420", "H 0.768 1.603 1.920", "H 0.456 -1.503 -0.800", "H -2.563 0.434 -2.460", "H -0.998 1.756 -2.064", "H 0.174 -3.845 -0.569", "H -1.993 0.817 -3.847", "H 0.801 -0.344 3.134"], "held point 1": ["F 1.552 -2.362 -0.426", "Si 0.171 -1.537 -0.290", "N 0.415 -0.278 -1.580", "Si -0.035 -0.643 -3.309", "N -1.104 -2.555 -0.705", "Si -2.683 -2.763 0.011", "N 0.151 -0.798 1.215", "Si 1.214 -1.039 2.572", "O -0.824 2.039 -0.807", "S -2.067 1.694 0.010", "O -2.570 0.411 -0.506", "O -3.041 2.782 -0.121", "O -1.643 1.527 1.433", "O 1.394 2.742 0.181", "O 2.946 0.806 -0.685", "O 0.592 2.501 2.581", "H 1.408 0.031 -1.506", "H -1.503 -0.567 -3.381", "H 0.472 -1.998 -3.601", "H 0.628 0.390 -4.127", "H -0.915 -3.196 -1.482", "H -2.902 -4.216 0.232", "H -3.766 -2.277 -0.876", "H -2.716 -2.054 1.305", "H -0.531 -0.034 1.351", "H 2.470 -0.253 2.455", "H 0.497 -0.622 3.798", "H 1.577 -2.473 2.657", "H -0.302 2.212 2.260", "H -0.112 0.604 -1.299", "H 0.475 2.499 -0.235", "H 1.221 2.682 1.195", "H 3.661 1.107 -1.269", "H 2.038 2.013 -0.091", "H 3.380 0.277 0.004", "H 0.451 3.345 3.037"], "intermediate 6": ["F 1.581 -1.321 -0.416", "Si -0.019 -0.851 -0.170", "N 0.142 0.302 -1.602", "Si 0.205 -0.471 -3.254", "N -0.639 -2.425 -0.351", "Si -2.300 -2.947 -0.320", "N 0.478 -0.169 1.471", "Si 0.299 -1.332 2.865", "O -2.205 1.797 -0.990", "S -2.359 1.120 0.302", "O -1.696 -0.287 0.134", "O -3.735 0.869 0.680", "O -1.580 1.800 1.358", "O 3.102 0.880 1.394", "O 2.152 2.108 -0.862", "O 0.381 3.608 0.524", "H 0.992 0.906 -1.458", "H -1.109 -1.109 -3.452", "H 1.310 -1.444 -3.253", "H 0.434 0.635 -4.204", "H 0.051 -3.154 -0.527", "H -2.263 -4.408 -0.588", "H -3.123 -2.303 -1.370", "H -2.950 -2.734 0.995", "H -0.100 0.670 1.677", "H 1.159 -2.489 2.558", "H 0.756 -0.600 4.062", "H -1.128 -1.689 2.940", "H -0.321 2.997 0.843", "H -0.653 0.975 -1.606", "H 1.477 0.164 1.449", "H 3.771 0.205 1.204", "H 2.639 2.645 -1.505", "H 2.943 1.337 0.535", "H 1.536 2.730 -0.389", "H 0.770 3.984 1.328"], "intermediate 7": ["F 0.140 -2.031 -0.768", "Si 0.051 -0.457 -0.209", "N -1.046 -0.806 1.131", "Si -1.703 0.308 2.272", "N 1.687 -0.780 0.840", "Si 1.518 -1.854 2.285", "N -1.365 -0.064 -1.486", "Si -2.958 -0.877 -1.252", "O 0.142 3.632 0.434", "S 1.010 2.475 0.250", "O 1.663 2.469 -1.075", "O 1.968 2.266 1.332", "O 0.044 1.254 0.261", "O 3.264 -1.623 -1.677", "O -2.092 2.781 -1.267", "O 1.205 -0.017 -1.646", "H -1.364 -1.768 1.223", "H -0.671 0.993 3.090", "H -2.565 -0.478 3.196", "H -2.548 1.365 1.659", "H 2.065 0.127 1.155", "H 0.744 -3.051 1.915", "H 2.901 -2.243 2.649", "H 0.913 -1.084 3.384", "H -1.013 -0.256 -2.431", "H -3.702 -0.159 -0.203", "H -2.745 -2.297 -0.924", "H -3.670 -0.757 -2.546", "H -1.416 3.206 -0.702", "H 2.418 -1.166 0.225", "H 4.100 -1.248 -1.998", "H 3.149 -2.454 -2.166", "H 1.520 0.933 -1.630", "H -2.111 3.314 -2.075", "H 2.003 -0.617 -1.775", "H -1.536 0.963 -1.472"]}, "notes_on_the_results": {"doubts": ["Another path's highest level is nearly as low, and its barrier differs by over 10 kJ/mol. Which of the two is taken is uncertain."]}, "run_times": ["search by a learned potential (OrbMol-v2) plus a model of solvation (36 atoms): 1,236 s on 32 vCPUs (AMD EPYC).", "convergence of saddles, with the descents to their ends, by B3LYP-D4 in C-PCM water, in PySCF, 12 runs (36 atoms): 617 to 4,896 s each on 16 vCPUs (AMD EPYC, Intel Xeon).", "relaxation of the lowest candidates by B3LYP-D4 in C-PCM water, in PySCF, 11 runs (36 atoms): 72 to 1,367 s each on 16 vCPUs (AMD EPYC, Intel Xeon).", "vibrations by B3LYP-D4 in C-PCM water, in PySCF, 32 runs (36 atoms): 751 to 1,739 s each on 32 vCPUs (AMD EPYC, Intel Xeon).", "def2-TZVPD single points in PySCF, in four functionals in SMD water, and in ωB97M-V also in C-PCM and a vacuum, 18 runs (36 atoms): 1,158 to 2,210 s each on 8 vCPUs (AMD EPYC, Intel Xeon).", "search by a learned potential (OrbMol-v2) plus a model of solvation, 3 runs (16 to 20 atoms): 217 to 403 s each on 16 vCPUs (AMD EPYC, Intel Xeon).", "relaxation of the lowest candidates by B3LYP-D4 in C-PCM water, in PySCF, 2 runs (20 atoms): 279 to 497 s each on 8 vCPUs (AMD EPYC).", "vibrations by B3LYP-D4 in C-PCM water, in PySCF, 3 runs (16 to 20 atoms): 191 to 511 s each on 16 vCPUs (AMD EPYC, Intel Xeon).", "relaxation of the lowest candidates by B3LYP-D4 in C-PCM water, in PySCF, 3 runs (7 to 16 atoms): 19 to 214 s each on 4 vCPUs (AMD EPYC).", "search by a learned potential (OrbMol-v2) plus a model of solvation, 2 runs (7 atoms): 22 to 141 s each on 4 vCPUs (AMD EPYC).", "vibrations by B3LYP-D4 in C-PCM water, in PySCF, 2 runs (7 atoms): 32 to 86 s each on 4 vCPUs (AMD EPYC).", "def2-TZVPD single points in PySCF, in four functionals in SMD water, and in ωB97M-V also in C-PCM and a vacuum, 5 runs (7 to 20 atoms): 45 to 806 s each on 4 vCPUs (AMD EPYC, Intel Xeon)."]}